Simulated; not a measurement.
{"formula": "Fe2Co3", "space_group": "I4/mmm", "property": "optical response and colour of a metal", "method": {"name": "r²SCAN", "program": "dft", "known_error": "In our tests on 21 metals, its reflectance near 633 nm missed the measured one by 4 percentage points in the median, but by 19 to 28 in copper, TiN and AuAl₂, and in an earlier test by 38 in VN."}, "notes": ["The spectrum is that of independent particles, without local fields or spin–orbit coupling. The free electrons' damping isn't calculated, but taken as 0.1 eV. The transitions between bands are smeared by 0.1 eV, and their lifetimes, which would smooth peaks and dips, are left out.", "A reflectance is a flat surface's at normal incidence, and the colour is that of its mirror reflection in daylight. They and ε are means over polarisations. The film is free-standing and has that mean ε, and the sunlight is AM1.5G. The sphere is far smaller than the wavelength, and a value for a range is a mean over photon energy. The dip is the lowest clear local minimum from 390 to 750 nm, and its place is only rough.", "These are the figures of the magnetic order that is given, and can change much with that order. The plasma energy and colour can be far off if the moments are false.", "The lowest plasmon is taken as the first energy at which ε₁ rises through zero with an ε₂ under 2, or under 5 if that zero is sharp. The strongest peak of energy loss can lie far higher. Over 8 eV ε₁ often grazes zero, so the plasmon can be many eV wide, and another zero could have counted. Its energy hasn't been tested against measurement.", "The remaining notes are on the crystal's structure and ground state.", "r²SCAN can give a metal moments that are too large, or that the real one lacks, and can choose the wrong order."], "structure": {"cell": {"a": 2.826, "c": 14.147}, "sites": [["Fe", "4e", 0, 0, 0.399], ["Co", "2a", 0, 0, 0], ["Co", "4e", 0, 0, 0.199]], "relaxed_in": "r²SCAN", "starting_structure": "a calculated one from the Alexandria database"}, "values": {"unscreened_plasma_energy_of_free_electrons_eV": 6.99, "least_unscreened_plasma_energy_over_polarisations_eV": 6.75, "polarisation_of_plasmon_and_onset": "none, as they are those of the mean ε", "lowest_plasmon_eV": 8.82, "interband_onset_eV": null, "reflectance_percent": {"450 nm": 50, "550 nm": 48, "633 nm": 52, "650 nm": 53}, "permittivity_at_633_nm": {"ε1": -1.9, "ε2": 16}, "dip_in_reflectance": {"wavelength_nm": 520, "reflectance_percent": 48}, "interband_ε2": {"0.5 eV": 24, "0.75 eV": 16, "1 eV": 24, "1.25 eV": 21, "1.5 eV": 15, "2 eV": 15, "3 eV": 21, "5 eV": 4.5}, "plasmonic_quality_−ε1/ε2_at_633_nm": 0.12, "colour_CIELAB": {"L*": 75, "a*": 3, "b*": -2, "C*": 4}, "sunlight_absorbed_by_an_opaque_piece_percent": 37, "daylight_through_a_10_nm_film_percent": 28, "width_of_hyperbolic_range_eV": 0.0, "absorption_of_a_small_sphere_in_water_um2_per_um3": {"400 to 700 nm": 14, "700 to 1350 nm": 6.0}, "mean_interband_ε2_from_800_to_2500_nm": 20}, "ground_state": {"method": "r²SCAN", "program": "dft", "energy_above_hull_meV_per_atom": 0, "magnetic_order": "ferromagnetic"}, "notes_on_the_results": {"notes": ["The free electrons' plasma energy is 6.99 eV (7.1 across c and 6.8 along c). The mean ε₁ first rises through zero at 2.11 eV, but with an ε₂ of 16 that is too damped to count as a plasmon. The lowest zero that is sharp, or has little loss, is the plasmon at 8.82 eV. By axis, the lowest plasmons are: none under 8 eV (a zero at 2.06 eV is too damped) across c and 6.77 eV (a zero at 2.20 eV is too damped) along c.", "Up to 8 eV, the mean ε₂ of the transitions between bands has local peaks of 27 at 1.1 eV, 22 at 3.2 eV and 7.6 at 7.4 eV. It is already over 1 at 0.3 eV, the lowest energy that is looked at, so no onset is given. A clear window, in which it stays under 1 just above the plasmon, is looked for only where the plasmon lies under 5 eV.", "At 633 nm, depending on the polarisation, it reflects 51% across c and 55% along c, a contrast of 5 points by the unrounded values.", "The absorption of a small sphere of it in water has no strong, clear peak between 0.5 and 5 eV, but rises to 105 μm² per μm³ by 5 eV. The sphere's plasmon needs ε₁ near −3.5 and a small ε₂.", "From 2.07 eV to 2.19 eV, ε₁ is negative for one polarisation and positive for another, and that is the widest of several such stretches. But to count as hyperbolic it has to be larger in size than ε₂ in both, and no such range is 0.05 eV wide. Within that stretch it comes nearest at 2.12 eV, where ε is 0.61 + 15i across c and −0.73 + 17i along c."]}, "run_times": {"this_property": ["r²SCAN single point with independent-particle optics (5 atoms, 1,600 k-points, 45 empty bands, spin-polarised): 17 min on 4 vCPUs (AMD EPYC)."]}}